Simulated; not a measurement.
{"formula": "HfCo", "space_group": "Pm-3m", "property": "relaxed structure and ground state", "method": {"name": "PBEsol", "program": "dft", "in_general": "The crystal is relaxed with density functional theory in a plane-wave PAW code, using PBEsol, a GGA functional, with spin. DFT starts from a learned potential's guess (PET-MAD or PET-OMat) where that lies near the starting structure, and from the starting structure too where the guess goes far. A few collinear magnetic orders are tried wherever a moment survives, and the relaxation keeps the starting symmetry unless such an order lowers it. All this is at 0 K, for perfectly ordered crystals, without zero-point energy, spin–orbit coupling, a Hubbard U or long-range dispersion forces."}, "caution": "Some of these results are doubtful; see the notes after them.", "structure": {"cell": {"a": 3.115}, "sites": [["Hf", "1a", 0, 0, 0], ["Co", "1b", 0.5, 0.5, 0.5]], "relaxed_in": "PBEsol", "starting_structure": "a measured one from the Crystallography Open Database", "before_relaxation": {"space_group": "Pm-3m", "cell": {"a": 3.164}, "sites": [["Hf", "1a", 0, 0, 0], ["Co", "1b", 0.5, 0.5, 0.5]]}}, "values": {"volume_Å3_per_atom": 15.11, "density_g_per_cm3": 13.05, "formation_energy_eV_per_atom": -0.38, "band_gap_eV": 0.0, "magnetic_order": "ferromagnetic", "net_spin_moment_μB_per_formula_unit": 0.54, "largest_atomic_spin_moment_μB": 0.61}, "measured": ["Measured at an unlisted temperature: a = 3.164 Å (Journal of the Less-Common Metals 64, 277, 1979; COD 1525530). The relaxed volume is 4.6% smaller."], "notes_on_the_results": {"notes": ["Relaxed HfCo: space group Pm-3m, 2 atoms in the primitive cell, 15.11 Å³ per atom, 13.05 g/cm³", "Neighbours: Hf has 8 Co at 2.70 Å and 6 Hf at 3.11 Å. Co has 8 Hf at 2.70 Å and 6 Co at 3.11 Å.", "Formation energy: −0.380 eV per atom, from hcp Hf (space group P6_3/mmc) and ferromagnetic hcp Co (space group P6_3/mmc).", "Magnetism: undecided, since the lowest states are too close to rank with confidence. One has opposed spins and no net moment, and the results here are for another, which is ferromagnetic, with a net moment of 0.54 μB per formula unit (μ₀M = 0.210 T). The moments within atomic spheres, whose radii are about 0.4 of each atom's shortest bond and so grow with it, are Co 0.61 μB. DFT often gives a metal weak moments that the real one lacks, so these may not be real.", "This is the lowest state found from nine collinear starts. On the structure relaxed from parallel spins, rougher runs with fewer k-points give the states these energies in meV per Co, by the share of Co–Co pairs that are opposed: 5/6 at 3.12 Å (0.3 μB on Co), −1.5; half at 3.12 Å (0.2 μB on Co), −0.8; 2/3 at 3.12 Å (0.2 μB on Co), −0.8; all at 3.12 Å (0.2 μB on Co), −0.7; parallel, 0. With each relaxed and with the full k-points, the best other state lies 0.6 meV per Co higher. The list leaves out the state without moments, which lies at −0.6.", "Band gap (PBEsol): none, so it is a metal. The density of states at the Fermi level, averaged over about 0.1 eV, is 1.18 per eV per atom. Its spin polarisation is 19%, in favour of the minority spin."]}, "run_times": {"this_calculation": ["PBEsol single point, 11 runs: from 1 s (2 atoms, 2,048 k-points, light settings) to 2.7 min (8 atoms, 512 k-points, spin-polarised, light settings) on 4 vCPUs, summing to 4.4 min.", "PBEsol single point, 2 runs (8 atoms, 2,048 k-points, spin-polarised): 20 to 23 s each on 16 vCPUs (AMD EPYC).", "PBEsol relaxation, 7 runs: from 8 s (2 atoms, 3,456 k-points, 4 steps) to 44 s (8 atoms, 288 k-points, spin-polarised, 4 steps) on 4 vCPUs, summing to 2.7 min.", "PBEsol relaxation, 2 runs (4 atoms, 16×16×16 k-mesh, spin-polarised, 4 steps): 11 to 54 s each on 16 vCPUs (AMD EPYC).", "PBEsol single point with band energies (2 atoms, 8,192 k-points, bands at 231 k-points, spin-polarised): 38 s on 4 vCPUs (Intel Xeon).", "Together these used 60 vCPU-minutes."]}}